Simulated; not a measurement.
{"material": "amorphous SiO₂/largely crystalline HfO₂ with an oxide layer of 75% Sc and 25% Y", "family": "dipole layers between amorphous silica and largely crystalline hafnia", "design": {"dopant": "Y", "codopant": "Sc", "share": 75}, "added_cations_1e14_per_cm2": {"Sc": 5.44, "Y": 1.81}, "method": "Learned potentials made this structure. NEP89 quenched the two films, and PET-MAD relaxed them, and then, with every mass set to 25 u, melted the middle of the stack at 5000 K, held it at 3200 K for 4.5 ps, cooled it to 1400 K in 9 ps and then to 100 K, and relaxed it. r²SCAN at 500 eV (PAW, Γ point, dipole correction) then relaxed it for up to 12 steps, towards 0.12 eV/Å. Atoms tagged 0 stayed where the potentials put them, and those tagged 2 moved as one body. The undoped stacks' and crystalline oxides' values were calculated beforehand in the DFT code, with the same PAW files. A threshold shift is the vacuum step of a blank, which is the same stack with a layer of HfO₂, less this stack's.", "check_against_measurements": "This method missed its check: for six elements, differences between mean shifts were 0.32 V off, where 0.25 was allowed and predicting no change gives 0.44. That supports a large change's direction, and not its size. The other quantities are unchecked. Measured with Sc alone, in other stacks: −0.05 V for a whole film of its oxide, with fixed charge taken out (Adachi et al., ECS Transactions 11(4), 157, 2007). Measured with Y alone, in other stacks: −0.14 V for 0.1 nm of its oxide, and −0.22 V for 0.7 nm (Zheng et al., IEEE Transactions on Electron Devices, 2022).", "limits": "There is no silicon channel, gate metal or fixed charge, and the layer was put at the interface by hand. The potentials have no explicit long-range electrostatics. PET-MAD's energies favour large dipoles more than r²SCAN's do, so it probably exaggerates differences between layers. The slab's free faces can set its gap. The melt's height is fixed by an assumed volume for each oxide, which the added thickness mostly repeats.", "note": "This is one small glass. Its step scatters from glass to glass by 0.6 to 1.2 V, depending on the layer, so only the mean of many is a prediction. A state's shares are as the DFT code divides it among the atoms, and another division would give other shares.", "zero_of_the_shifts": "The blank only adds HfO₂ to HfO₂, which should shift nothing, yet its vacuum step lies 0.26 ± 0.05 V from that of the stack with no layer, for an unknown cause. So the zero of these shifts is unsure by about that much, and those from the blank were mostly more negative than the measured ones. This layer's mean shift is negative from the blank and positive from the stack with no layer, so the calculation doesn't show which way it moves a threshold.", "threshold_shift_of_all_cells_V": {"mean": -0.136, "standard_error": 0.066, "cells": 128, "mean_from_the_stack_with_no_layer": 0.129}, "r2SCAN": {"vacuum_step_hafnia_less_silica_eV": -1.421, "slab_gap_eV": 4.398, "highest_filled_state_shares": {"O": 0.96, "Si": 0.0, "Hf": 0.04, "Sc": 0.0, "Y": 0.0}, "lowest_empty_state_shares": {"O": 0.37, "Si": 0.01, "Hf": 0.28, "Sc": 0.33, "Y": 0.01}, "threshold_shift_V": 0.069, "largest_force_left_eV_per_angstrom": 0.116, "dopants": {"Sc": {"effective_coordination_number": 5.05, "oxygen_bond_angstrom": 2.083, "share_of_its_oxygens_on_Si": 0.34, "share_of_its_oxygens_on_Hf": 0.66}, "Y": {"effective_coordination_number": 4.32, "oxygen_bond_angstrom": 2.21, "share_of_its_oxygens_on_Si": 0.6, "share_of_its_oxygens_on_Hf": 0.3}}, "Si_O_Si_bridges": 41, "oxygens_on_one_Si": 14, "O_O_bonds": 0}, "structure_from_the_learned_potentials": {"cell_angstrom": [10.5, 10.5, 29.0], "elements": "O O O O Si O O Si O Si O Si O O O O O Si Si O O Si Si Si O Si O O O Si O O O Si Si O O O Si O Si O O Si O Si O O Si O O O O O Si O O O O O O Si O Si Si O O O Si O O Si O O Hf O O O O O Hf O Hf Hf O O O Hf Hf O Hf Hf O O Hf Hf O O O O O O O O O Hf O O Hf Hf O O O O O O O Hf O O O Hf Hf Hf O Hf Hf O O O Hf O O O Hf O O O Hf O Hf O Hf O Sc Sc Y O O O O Y O Sc O O O O O Sc Sc O O Sc", "tags": "11101010110011101010101001111111010100000111000000000001100111001111000111221212221211212222211111112212122121221211212111211122221221122111212211111111111111111111", "positions_angstrom": [[2.65, 5.47, 11.653], [9.036, 5.836, 9.256], [10.061, 0.936, 11.976], [5.884, 2.443, 5.697], [0.72, 0.218, 11.001], [0.564, 1.267, 5.612], [8.216, 2.463, 12.622], [8.22, 1.629, 8.497], [3.084, 8.833, 9.546], [3.863, 5.254, 10.547], [4.979, 0.571, 7.462], [3.121, 4.092, 7.879], [9.586, 8.48, 13.408], [1.356, 7.107, 10.098], [10.375, 1.147, 16.168], [8.508, 2.124, 5.457], [7.905, 5.164, 11.511], [9.2, 8.319, 6.074], [1.532, 8.46, 9.218], [8.0, 7.351, 5.468], [5.534, 1.148, 9.925], [5.835, 0.018, 8.715], [0.34, 7.857, 14.179], [1.862, 1.843, 8.974], [3.276, 1.653, 5.828], [4.369, 7.89, 9.225], [8.308, 1.752, 10.067], [3.103, 5.022, 9.161], [1.373, 7.408, 12.934], [1.36, 6.491, 11.598], [9.893, 3.552, 10.815], [10.291, 5.946, 11.622], [7.012, 6.582, 7.745], [9.254, 5.035, 10.648], [3.934, 6.487, 6.366], [5.547, 8.996, 9.115], [9.583, 1.3, 7.694], [5.411, 6.386, 5.672], [4.66, 1.943, 6.646], [0.157, 7.94, 5.425], [6.974, 6.236, 6.144], [0.471, 9.491, 9.935], [3.137, 2.024, 9.936], [9.122, 2.186, 11.357], [1.915, 0.639, 7.882], [9.534, 1.0, 6.09], [1.792, 3.168, 8.011], [2.84, 7.321, 5.507], [8.152, 7.243, 8.705], [7.395, 0.229, 8.309], [2.162, 9.77, 5.621], [4.149, 7.168, 7.808], [7.429, 4.682, 5.825], [3.195, 5.057, 6.592], [1.643, 8.293, 6.004], [0.004, 6.754, 15.321], [4.638, 6.703, 10.348], [9.048, 9.944, 5.823], [7.467, 2.858, 7.739], [1.22, 9.144, 14.907], [4.776, 3.904, 10.772], [3.867, 7.09, 14.761], [4.41, 3.12, 7.736], [1.981, 0.748, 6.237], [4.549, 2.217, 10.695], [0.715, 1.506, 10.002], [7.835, 8.03, 10.036], [1.939, 10.3, 11.922], [7.337, 3.072, 6.131], [9.196, 7.953, 7.677], [1.437, 8.235, 7.601], [6.837, 6.767, 15.059], [5.936, 3.399, 14.379], [5.344, 0.544, 17.338], [2.201, 0.554, 23.147], [0.448, 6.952, 23.572], [9.188, 4.011, 14.436], [2.204, 9.801, 21.563], [7.551, 0.556, 19.141], [5.702, 9.808, 21.56], [9.2, 0.555, 23.145], [5.701, 7.281, 21.76], [9.088, 9.854, 19.414], [5.701, 0.558, 23.144], [9.846, 8.954, 17.606], [7.439, 5.577, 16.011], [5.701, 2.031, 21.754], [4.024, 2.002, 18.034], [7.452, 8.395, 22.043], [7.452, 4.512, 23.517], [5.7, 5.807, 23.148], [0.452, 3.14, 22.045], [3.952, 4.512, 23.52], [0.438, 3.33, 19.822], [0.865, 10.013, 16.764], [0.501, 2.374, 17.823], [5.272, 6.225, 14.925], [5.669, 3.236, 17.9], [7.436, 4.157, 19.822], [9.388, 3.54, 17.716], [0.451, 4.51, 23.517], [9.202, 7.276, 21.751], [0.356, 8.6, 19.964], [7.454, 6.955, 23.57], [7.486, 8.64, 19.942], [7.452, 3.144, 22.043], [2.201, 7.273, 21.757], [3.902, 8.237, 13.649], [3.95, 8.393, 22.047], [9.328, 4.672, 19.391], [7.451, 9.762, 23.518], [0.45, 9.76, 23.514], [0.54, 5.897, 19.865], [2.201, 2.023, 21.756], [4.072, 0.689, 19.564], [3.872, 8.63, 19.897], [3.949, 6.953, 23.575], [5.517, 4.628, 19.378], [9.202, 2.026, 21.756], [9.385, 6.13, 17.962], [3.871, 5.955, 19.798], [2.224, 4.777, 19.547], [3.95, 3.144, 22.045], [4.236, 2.133, 14.195], [3.885, 8.02, 16.162], [3.899, 7.365, 18.266], [2.2, 5.804, 23.149], [5.7, 4.559, 21.562], [3.95, 1.703, 23.571], [3.952, 9.762, 23.52], [5.337, 9.467, 16.108], [7.45, 1.705, 23.569], [9.198, 9.804, 21.56], [5.096, 5.744, 17.665], [5.868, 10.008, 19.375], [9.202, 4.553, 21.559], [0.451, 1.702, 23.575], [3.978, 3.351, 19.871], [0.454, 7.309, 18.402], [2.299, 3.395, 18.028], [9.201, 5.806, 23.143], [0.252, 0.606, 18.866], [0.452, 8.39, 22.042], [2.203, 4.552, 21.564], [2.771, 9.929, 13.615], [9.517, 5.091, 16.066], [8.393, 7.42, 12.014], [0.76, 3.689, 15.932], [3.876, 3.232, 15.959], [7.432, 6.427, 13.619], [5.552, 8.582, 17.967], [0.083, 2.279, 14.333], [2.256, 1.618, 14.094], [2.409, 4.638, 16.246], [2.327, 0.823, 17.448], [2.059, 8.684, 17.948], [4.49, 1.848, 12.254], [4.531, 0.231, 14.684], [6.83, 8.338, 15.424], [7.549, 4.189, 13.357], [5.694, 4.346, 16.194], [2.124, 6.079, 17.807], [2.784, 5.935, 14.843], [2.356, 10.059, 19.517]]}, "structure_after_r2SCAN": {"cell_angstrom": [10.5, 10.5, 29.0], "elements": "O O O O Si O O Si O Si O Si O O O O O Si Si O O Si Si Si O Si O O O Si O O O Si Si O O O Si O Si O O Si O Si O O Si O O O O O Si O O O O O O Si O Si Si O O O Si O O Si O O Hf O O O O O Hf O Hf Hf O O O Hf Hf O Hf Hf O O Hf Hf O O O O O O O O O Hf O O Hf Hf O O O O O O O Hf O O O Hf Hf Hf O Hf Hf O O O Hf O O O Hf O O O Hf O Hf O Hf O Sc Sc Y O O O O Y O Sc O O O O O Sc Sc O O Sc", "tags": "11101010110011101010101001111111010100000111000000000001100111001111000111221212221211212222211111112212122121221211212111211122221221122111212211111111111111111111", "positions_angstrom": [[2.613, 5.545, 11.681], [9.047, 5.875, 9.273], [9.95, 0.891, 11.881], [5.884, 2.443, 5.697], [0.638, 0.227, 10.937], [0.564, 1.267, 5.612], [8.346, 2.582, 12.684], [8.22, 1.629, 8.497], [3.059, 8.83, 9.546], [3.817, 5.276, 10.564], [4.979, 0.571, 7.462], [3.121, 4.092, 7.879], [9.426, 8.551, 13.368], [1.302, 7.132, 10.11], [10.161, 1.417, 16.095], [8.508, 2.124, 5.457], [7.884, 5.199, 11.49], [9.2, 8.319, 6.074], [1.508, 8.467, 9.209], [8.0, 7.351, 5.468], [5.516, 1.149, 9.939], [5.835, 0.018, 8.715], [0.21, 8.022, 14.159], [1.862, 1.843, 8.974], [3.276, 1.653, 5.828], [4.347, 7.897, 9.223], [8.234, 1.837, 10.067], [3.076, 5.012, 9.174], [1.244, 7.537, 12.922], [1.306, 6.562, 11.625], [9.888, 3.581, 10.786], [10.276, 5.94, 11.666], [7.012, 6.582, 7.745], [9.258, 5.071, 10.661], [3.934, 6.487, 6.366], [5.522, 9.004, 9.11], [9.583, 1.3, 7.694], [5.411, 6.386, 5.672], [4.66, 1.943, 6.646], [0.157, 7.94, 5.425], [6.974, 6.236, 6.144], [0.426, 9.507, 9.866], [3.118, 2.022, 9.947], [9.115, 2.221, 11.334], [1.915, 0.639, 7.882], [9.534, 1.0, 6.09], [1.792, 3.168, 8.011], [2.84, 7.321, 5.507], [8.152, 7.243, 8.705], [7.395, 0.229, 8.309], [2.162, 9.77, 5.621], [4.149, 7.168, 7.808], [7.429, 4.682, 5.825], [3.195, 5.057, 6.592], [1.643, 8.293, 6.004], [-0.139, 6.974, 15.35], [4.61, 6.712, 10.349], [9.048, 9.944, 5.823], [7.467, 2.858, 7.739], [1.024, 9.362, 14.858], [4.73, 3.92, 10.809], [3.656, 7.331, 14.74], [4.41, 3.12, 7.736], [1.981, 0.748, 6.237], [4.523, 2.217, 10.71], [0.676, 1.533, 9.964], [7.789, 8.059, 10.002], [1.874, 10.361, 11.85], [7.337, 3.072, 6.131], [9.196, 7.953, 7.677], [1.437, 8.235, 7.601], [6.595, 6.962, 14.972], [5.757, 3.582, 14.341], [5.108, 0.769, 17.341], [1.949, 0.861, 23.114], [0.197, 7.26, 23.538], [8.923, 4.268, 14.471], [1.953, 10.108, 21.53], [7.3, 0.841, 19.12], [5.45, 10.115, 21.527], [8.948, 0.863, 23.112], [5.45, 7.588, 21.727], [8.838, 10.137, 19.378], [5.449, 0.865, 23.111], [9.588, 9.23, 17.56], [7.205, 5.842, 15.989], [5.449, 2.338, 21.721], [3.781, 2.252, 18.002], [7.201, 8.702, 22.01], [7.2, 4.82, 23.484], [5.449, 6.115, 23.115], [0.201, 3.448, 22.012], [3.701, 4.819, 23.487], [0.205, 3.611, 19.78], [0.607, 10.274, 16.719], [0.277, 2.651, 17.764], [5.031, 6.427, 14.891], [5.426, 3.487, 17.868], [7.189, 4.434, 19.787], [9.156, 3.819, 17.679], [0.2, 4.818, 23.484], [8.95, 7.583, 21.718], [0.106, 8.892, 19.926], [7.203, 7.262, 23.537], [7.239, 8.926, 19.9], [7.2, 3.452, 22.01], [1.95, 7.581, 21.724], [3.74, 8.477, 13.633], [3.698, 8.7, 22.014], [9.084, 4.941, 19.36], [7.2, 10.07, 23.485], [0.198, 10.067, 23.481], [0.294, 6.185, 19.837], [1.95, 2.331, 21.723], [3.812, 0.976, 19.546], [3.622, 8.918, 19.852], [3.698, 7.261, 23.542], [5.264, 4.89, 19.337], [8.951, 2.334, 21.723], [9.126, 6.408, 17.95], [3.629, 6.242, 19.774], [1.979, 5.058, 19.513], [3.699, 3.451, 22.012], [4.016, 2.345, 14.168], [3.674, 8.266, 16.135], [3.653, 7.628, 18.236], [1.949, 6.111, 23.116], [5.449, 4.866, 21.529], [3.699, 2.011, 23.538], [3.701, 10.069, 23.487], [5.146, 9.685, 16.092], [7.199, 2.012, 23.536], [8.947, 10.111, 21.527], [4.818, 5.977, 17.616], [5.619, 10.284, 19.338], [8.951, 4.86, 21.526], [0.2, 2.009, 23.542], [3.725, 3.637, 19.841], [0.203, 7.583, 18.371], [2.075, 3.671, 17.991], [8.949, 6.114, 23.11], [0.009, 0.868, 18.786], [0.201, 8.697, 22.009], [1.952, 4.86, 21.531], [2.601, 10.155, 13.605], [9.28, 5.356, 16.072], [8.252, 7.477, 11.988], [0.536, 3.952, 15.906], [3.658, 3.49, 15.897], [7.144, 6.53, 13.53], [5.334, 8.816, 17.942], [-0.147, 2.575, 14.278], [2.049, 1.889, 13.972], [2.191, 4.902, 16.226], [2.084, 1.108, 17.396], [1.805, 8.959, 17.9], [4.439, 1.858, 12.272], [4.253, 0.472, 14.752], [6.592, 8.54, 15.315], [7.376, 4.295, 13.296], [5.482, 4.573, 16.154], [1.878, 6.352, 17.783], [2.548, 6.204, 14.825], [2.102, 10.335, 19.48]]}, "run_times": ["melt and quench of 2 cells with the learned potential PET-MAD, 64 runs (164 atoms): 3,015 to 5,520 s each on 4 vCPUs (AMD EPYC, Intel Xeon).", "r²SCAN relaxation, 128 runs (164 atoms): 101 to 997 s each on 16 vCPUs (AMD EPYC, Intel Xeon).", "HSE06 single point, 4 runs (164 atoms): 421 to 898 s each on 16 vCPUs (AMD EPYC, Intel Xeon)."]}